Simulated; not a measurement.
{"formula": "NaSn2VCl8", "space_group": "P2/m", "property": "band gap", "method": {"name": "HSE06, without phonons or spin–orbit coupling, but for the values that name the coupling", "program": "dft", "known_error": "In our tests on 44 magnetic insulators of 3d metals, HSE06 missed the measured gap, mostly an edge of absorption, by 0.7 eV on average, and was usually too wide."}, "notes": ["Whether the gap is direct is judged in the zone of the magnetic cell, which is twice as large as the crystal's primitive cell and folds its bands.", "HSE06 can hold up moments and open a false gap in a compound that is really a metal, as many with one d electron or a mixed valence are.", "That is with the moments along c, and is only an estimate, since a magnet's band edges may be other states in the two methods.", "The remaining notes are on the crystal's structure and ground state.", "r²SCAN+U+rVV10 can choose the wrong magnetic order, or give one to a crystal that really has none."], "values": {"band_gap_eV": 2.07, "gap_type": "indirect, but nearly direct", "least_direct_gap_eV": 2.09, "band_gap_with_spin_orbit_eV": 2.07, "sizes_of_the_largest_moments_within_atomic_spheres_μB": {"V": 1.74}}, "structure": {"cell": {"a": 6.17, "b": 7.706, "c": 6.62, "beta": 93.14}, "sites": [["Na", "1a", 0, 0, 0], ["Sn", "2l", 0.5, 0.2636, 0.5], ["V", "1b", 0, 0.5, 0], ["Cl", "2m", 0.273, 0, 0.645], ["Cl", "2n", 0.1858, 0.5, 0.7005], ["Cl", "4o", 0.2383, 0.2729, 0.1355]], "relaxed_in": "r²SCAN+U+rVV10 (U = 1 eV on V)", "starting_structure": "a calculated one from the Alexandria database"}, "ground_state": {"method": "r²SCAN+U+rVV10", "program": "dft", "energy_above_hull_meV_per_atom": 62, "band_gap_eV": 1.08, "band_gap_with_spin_orbit_eV": 1.07, "magnetic_order": "antiferromagnetic"}, "notes_on_the_results": {"notes": ["Spin–orbit coupling doesn't change the gap in r²SCAN+U+rVV10 on this structure, and so is taken not to change HSE06's."]}, "run_times": {"this_property": ["HSE06 single point with band energies (24 atoms, 16 k-points, bands at 3 k-points, spin-polarised): 73 s on 32 vCPUs (Intel Xeon)."]}}